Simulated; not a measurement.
{"formula": "FeSO4·H2O", "space_group": "C2/c", "property": "the elastic constants, and the bulk, shear and Young's moduli", "method": {"name": "small strains, starting from the crystal as relaxed in vdW-DF2", "program": "VASP 6.6.1", "run_in": "vdW-DF2", "as_run": ["VASP strained the relaxed crystal, in vdW-DF2."], "by_quantity": ["bulk modulus: vdW-DF2, Hill's mean"], "in_general": "The cell is strained slightly along each independent direction, its atoms are relaxed, and the elastic constants are read from the stresses, in the ground state's own method and magnetic order. The moduli are Hill's means for a dense polycrystal at 0 K. They say how a perfect crystal gives at first, and nothing of when it yields or breaks. Our DFT code, VASP or ABINIT gives the forces and stresses, and our own scripts fit the constants to them. Outside our DFT code they also relax the atoms, and they correct VASP's stress for its cutoff."}, "notes": ["VASP strained the relaxed crystal, in vdW-DF2."], "values": {"bulk_modulus_in_GPa": 48, "shear_modulus_in_GPa": 23, "Young's_modulus_in_GPa": 60}, "structure": {"cell": {"a": 7.213, "b": 7.704, "c": 7.791, "beta": 115.99}, "sites": [["Fe", "4c", 0.25, 0.25, 0], ["H", "8f", 0.0821, 0.0265, 0.7069], ["S", "4e", 0, 0.4084, 0.25], ["O", "4e", 0, 0.8981, 0.25], ["O", "8f", 0.0163, 0.2986, 0.0992], ["O", "8f", 0.1901, 0.4752, 0.839]], "relaxed_in": "vdW-DF2", "starting_structure": "a measured one from the Crystallography Open Database"}, "notes_on_the_results": {"notes": ["Elastic constants in GPa (atoms relaxed under strains of about 1%, x along a and y in the plane of a and b): C₁₁ = 107, C₁₂ = 53.4, C₁₃ = 29.4, C₂₂ = 73.1, C₂₃ = 25.8, C₃₃ = 63.0, C₄₄ = 21.7, C₅₅ = 28.3, C₆₆ = 28.8, C₁₅ = −19.3, C₂₅ = −3.1, C₃₅ = −2.3, C₄₆ = 3.5.", "A polycrystal, by Hill's mean: bulk modulus 48.2 GPa, shear modulus 23.2 GPa, Young's modulus 60.1 GPa, Poisson's ratio 0.29."]}, "run_times": {"this_calculation": ["The learned potential PET-OMat, finite-difference Hessian to precondition DFT's relaxation, 9 runs (36 atoms): 10 to 17 s each on 4 vCPUs (AMD EPYC), summing to 2.1 min.", "VASP, vdW-DF2 relaxation in a fixed cell for the elastic constants, 9 runs (36 atoms, 144 k-points, spin-polarised): from 44 min (3 steps) to 3.9 h (8 steps) on 32 vCPUs, summing to 13 h.", "VASP, vdW-DF2 single point for the elastic constants (36 atoms, 144 k-points, spin-polarised): 24 min on 32 vCPUs (AMD EPYC).", "Together these used 440 vCPU-hours."]}}